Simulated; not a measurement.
{"stack_from_the_bottom_up": "Rh(111) | about 10 Å of melt-quenched TiN | Rh(111)", "subject": "The electrical resistance and the adhesion of a thin melt-quenched film between two conductors, as at the floor of a via in a chip's wiring.", "series": ["Conductors on both sides of about 10 Å of melt-quenched TiN (what changes is the conductor)", "Films of melt-quenched TiN between two crystals of Rh(111) (what changes is the film's thickness)", "Liners between two crystals of Rh(111) (what changes is the liner, which is one sheet, a film of about 1 nm, or a few such films)"], "method": {"structure": "Plane-wave PAW r²SCAN in our DFT code, at 0 K, with a smooth cutoff centred on 510 eV and no spin–orbit coupling. The slab has 188 atoms and 75 Å², with vacuum beyond it and a dipole correction. Its crystals share one plane lattice, at which each bulk was relaxed along the normal. Each lead's outer planes keep that bulk's spacing, and the upper ones move as one block. The rest was relaxed with 12 k-points in the plane and 0.2 eV of Gaussian smearing, without spin.", "search": "The film's atoms were placed at random and heated to 4750 K between frozen leads, at a chosen density, on the learned potential PET-MAD-XS. It was cooled at once or within up to 7 ps (with every mass set to 40 u), and then briefly warmed to 700 K with the leads and its thickness free. Of 45 such quenches, PET-MAD picked the lowest that kept both leads whole and were nowhere much ordered, or else the least ordered. r²SCAN relaxed 3, which can order one further, and its lowest is given. So they're small samples of a very fast quench, chosen against order, and neither the film's lowest form nor a deposited film.", "resistance": "Landauer transmission at zero bias between two semi-infinite perfect crystals, from plane-wave PAW DFT in our DFT code, in r²SCAN, PBEsol and LAK (the meta-GGA of Lebeda, Aschebrock and Kümmel), all on one structure. The junction's potential comes from a slab of 308 atoms, with about 15 Å or more of each crystal, k-points that span 38 Å or more, a Gaussian smearing of 0.1 eV and no search for lower electronic states. Each crystal's potential comes from a bulk run of its own. The plane waves fade out smoothly around 510 eV in r²SCAN, 480 eV in PBEsol and 570 eV in LAK. The conductance per area, G, is averaged over the electrons' energies at 300 K, with the atoms at rest, and is summed over 74 inequivalent k-points in r²SCAN, on a fixed mesh of 12×12. With G₁ and G₂ the perfect crystals' ballistic conductances, the specific resistance is 1/G − (1/G₁ + 1/G₂)/2, a formula that takes the arriving electrons' directions to be randomised. 1 fΩ m² is 10⁻¹⁵ Ω m².", "adhesion": "The stack is parted at the weakest rigid cut that was found, which may run through the film, along one of its faces or just inside a lead. The rigid work of separation leaves each half's atoms as they were. The potentials ranked 76 partings, and r²SCAN their best 3. The relaxed work is the same cut's, and is lowered by any energy that the quenched film frees by rearranging, so that cut or another may relax to much less. The whole film is also parted rigidly from each lead, which strips off any of its light atoms that have bonded to that lead, and can leave one with no neighbour. Each half keeps the stack's plane lattice, and for the relaxed work was shaken and relaxed by r²SCAN, with no search for reconstructions. The energies are single points with 24 k-points and 0.15 eV of smearing, extrapolated to none, each with a search for lower electronic states, which tries other magnetic orders in r²SCAN only. PBEsol and RPBE use r²SCAN's structures, scaled evenly to their own mean volume of the two leads."}, "checks_and_errors": {"resistance": "This method missed its lab check. On sharp joins of 27 pairs of elemental metals, the main method differed from the resistances measured in cold, mostly sputtered multilayers by a factor of 1.8 on average, with 16 too high, and several off by over threefold. A magnet counted by a quarter of the sum of its two spins' resistances. Without the 4 pairs that mix most in those samples the mean factor was 1.6. Where two pairs' measurements differ by over 75%, it ordered them rightly 83% of the time. Through a layer of h-BN it was many orders of magnitude under the one measurement, whose transferred sheet may not have been in clean contact. We found no usable measurement for a conducting liner, a residue or a compound's join. As a second code, SIESTA with TBtrans repeated 88 of our smaller junctions in PBEsol, on the same structures and by the same formula. Of those, 53 had a liner or residue, and 81 were drawn at random. It gave no result on 2 more. It hadn't finished 2 more. Our DFT code's whole resistance differed from SIESTA's by a median 1.9%, and by at most 17%.", "adhesion": "Works of adhesion missed our lab check, on 12 similar pairs, nearly all with Cu. Clean cells at 0 K differed from the measurements, most of which were made hot, by 99% of their size on average (10 too high).", "our_tests_of_these_stacks": "In 12 stacks without a quenched film, longer leads with refined k-points moved the resistance by under 4%, but by 9% through graphene, and in eight denser k-points moved the work by under 1%. The other samples show how much the arrangement matters. No wider repeat or slower quench was tried.", "limits": "Each sample is one small periodic patch, whose atoms are at rest. Semilocal functionals can make an oxide or a nitride conduct too well."}, "layers_in_r²SCAN": {"lower Rh": {"crystal": "fcc", "surface_cells": 12, "principal_strains_in_the_plane_percent": [0.0, 0.0], "strain_along_the_normal_percent": 0.0}, "TiN": {"atoms": {"Ti": 34, "N": 34}, "atoms_per_nm2": 90.6, "range_of_their_heights_A": 8.68}, "upper Rh": {"crystal": "fcc", "surface_cells": 12, "principal_strains_in_the_plane_percent": [0.0, 0.0], "strain_along_the_normal_percent": 0.0, "least_angle_between_its_closest_rows_and_those_of_the_crystal_below_deg": 0, "orientation": "the lower lead's, turned by 180° about the normal"}}, "resistance": {"by_method": {"r²SCAN": {"specific_resistance_fOhm_m2": 5.29, "conductance_per_fOhm_m2": 0.174, "perfect_crystal's_ballistic_conductance_per_fOhm_m2": 2.22, "percent_of_channels_reflected": 92.2, "change_in_the_resistance_on_every_other_k_point_percent": -0.3}, "PBEsol": {"specific_resistance_fOhm_m2": 4.74, "conductance_per_fOhm_m2": 0.1924, "perfect_crystal's_ballistic_conductance_per_fOhm_m2": 2.2, "percent_of_channels_reflected": 91.2, "change_in_the_resistance_on_every_other_k_point_percent": -0.3}, "LAK": {"specific_resistance_fOhm_m2": 5.59, "conductance_per_fOhm_m2": 0.1656, "perfect_crystal's_ballistic_conductance_per_fOhm_m2": 2.25, "percent_of_channels_reflected": 92.6, "change_in_the_resistance_on_every_other_k_point_percent": -1.1}}, "range_across_methods_as_percent_of_their_mean": 16.4, "what_it_adds_to_a_via_of_10_by_10_nm_in_r²SCAN_ohm": 52.9}, "adhesion": {"the weakest cut": {"rigid_work_of_separation_J_m2": {"r²SCAN": 3.6, "PBEsol": 4.01, "RPBE": 2.85}, "relaxed_work_of_separation_J_m2": {"r²SCAN": 3.1, "PBEsol": 3.62, "RPBE": 2.35}, "where": "The cut leaves the film whole, and tears 12 Rh from the lower lead (whose planes have 12).", "work_functions_of_the_relaxed_faces_in_r²SCAN_eV": {"lower half": 5.12, "upper half": 4.73}}, "lower Rh | TiN": {"rigid_work_of_parting_the_whole_film_from_that_lead_J_m2": {"r²SCAN": 5.19, "PBEsol": 5.48, "RPBE": 4.44}}, "TiN | upper Rh": {"rigid_work_of_parting_the_whole_film_from_that_lead_J_m2": {"r²SCAN": 4.09, "PBEsol": 4.36, "RPBE": 3.41}}}, "other_samples": [{"upper_lead's_orientation": "turned by 180° about the normal from the given form's", "r²SCAN_energy_over_the_given_form_J_m2": 0.058, "r²SCAN_specific_resistance_fOhm_m2": 6.57, "r²SCAN_rigid_work_of_separation_J_m2": 2.96, "r²SCAN_relaxed_work_of_separation_J_m2": 1.87, "notes": ["The film is disordered, apart from any layering.", "The cut leaves 8 N + 8 Ti of the film below it and 26 N + 26 Ti above.", "As the halves relaxed, 8 of the film's 68 atoms moved by over 0.5 Å, and the furthest went 1.0 Å."]}, {"upper_lead's_orientation": "turned by 180° about the normal from the given form's", "r²SCAN_energy_over_the_given_form_J_m2": 0.156, "r²SCAN_specific_resistance_fOhm_m2": 6.32, "spin": "Unlike the given form's, its transmission has moments of up to 0.2 μB.", "r²SCAN_rigid_work_of_separation_J_m2": 3.72, "r²SCAN_relaxed_work_of_separation_J_m2": 2.69, "notes": ["The film is disordered, apart from any layering.", "The cut parts the whole film cleanly from the upper lead.", "As the halves relaxed, 11 of the film's 68 atoms moved by over 0.5 Å, and the furthest went 1.0 Å."]}], "with_copper_for_comparison": {"Cu(111) | about 10 Å of melt-quenched TiN | Cu(111)": {"specific_resistance_fOhm_m2": {"r²SCAN": 4.5, "PBEsol": 4.15, "LAK": 4.62}, "rigid_work_of_separation_J_m2": {"r²SCAN": 2.14, "PBEsol": 2.34, "RPBE": 1.53}, "notes": ["The cut parts the whole film cleanly from the lower lead."]}}, "bonds_and_charges_in_r²SCAN": {"TiN": {"its_atoms": {"N": {"atoms": 34, "mean_bader_charge_e": -1.58, "mean_hirshfeld_moment_muB": 0.0}, "Ti": {"atoms": 34, "mean_bader_charge_e": 1.8, "mean_hirshfeld_moment_muB": 0.02}}, "their_neighbours": {"N-N": {"shortest_A": 1.34, "within_1.7_A": {"for_each_atom": 0.1, "mean_A": 1.34}}, "N-Ti": {"shortest_A": 1.86, "within_2.59_A": {"for_each_atom": 4.5, "mean_A": 2.09}}, "N-Rh": {"shortest_A": 2.0, "within_2.56_A": {"for_each_atom": 0.2, "mean_A": 2.13}}, "Ti-N": {"shortest_A": 1.86, "within_2.59_A": {"for_each_atom": 4.5, "mean_A": 2.09}}, "Ti-Ti": {"shortest_A": 2.6, "within_3.48_A": {"for_each_atom": 7.5, "mean_A": 3.07}}, "Ti-Rh": {"shortest_A": 2.36, "within_3.44_A": {"for_each_atom": 1.7, "mean_A": 2.8}}}, "the_leads'_atoms_that_it_touches_beyond_that_range": {"Rh": {"atoms": 24, "mean_bader_charge_e": -0.31, "mean_hirshfeld_moment_muB": -0.01}}}, "the leads' deeper relaxed planes": {"lower Rh": {"Rh": {"atoms": 24, "mean_bader_charge_e": 0.0, "mean_hirshfeld_moment_muB": -0.07}}, "upper Rh": {"Rh": {"atoms": 24, "mean_bader_charge_e": 0.0, "mean_hirshfeld_moment_muB": -0.07}}}, "net_bader_charge_e_per_nm2": {"lower Rh": -6.0, "TiN": 10.0, "upper Rh": -4.0}}, "notes": ["The film is partly ordered: in its most ordered slice of 16 heavy atoms, the strongest Bragg peak off the normal has 0.87 of a lattice's amplitude, against 0.70 for random places.", "Of its 34 N atoms, the lower lead bonds to 2 and the upper to 4.", "As the halves relaxed, 46 of the film's 68 atoms moved by over 0.5 Å, and the furthest went 1.4 Å.", "r²SCAN found moments of up to 0.4 μB in the stack, 0.6 μB in the lower half, 0.4 μB in the upper half, 0.6 μB in the rigid lower half and 0.4 μB in the rigid upper half, counting the slab's far faces. The other methods' single points lost them, so those moments may be an artefact of r²SCAN.", "The stack has 1 N-N bond."], "structure": {"about": "The relaxed slab. Its first 24 atoms and its next 24 are perfect crystal, which the lower and the upper lead continue.", "cell_A": [[9.31, 0.0, 0.0], [-4.655, 8.0626, 0.0], [0.0, 0.0, 44.0]], "atoms_A": [["Rh", -3.103, 5.375, 8.694], ["Rh", 1.552, 0.0, 8.694], ["Rh", 1.552, 2.688, 8.694], ["Rh", 1.552, 5.375, 8.694], ["Rh", 6.207, 0.0, 8.694], ["Rh", 6.207, 2.688, 8.694], ["Rh", -0.776, 4.031, 8.694], ["Rh", -0.776, 6.719, 8.694], ["Rh", 3.879, 1.344, 8.694], ["Rh", 3.879, 4.031, 8.694], ["Rh", 3.879, 6.719, 8.694], ["Rh", -0.776, 1.344, 8.694], ["Rh", -3.879, 6.719, 6.5], ["Rh", 0.776, 1.344, 6.5], ["Rh", 0.776, 4.031, 6.5], ["Rh", 0.776, 6.719, 6.5], ["Rh", 5.431, 1.344, 6.5], ["Rh", 5.431, 4.031, 6.5], ["Rh", -1.552, 5.375, 6.5], ["Rh", 3.103, 0.0, 6.5], ["Rh", 3.103, 2.688, 6.5], ["Rh", 3.103, 5.375, 6.5], ["Rh", 7.758, 0.0, 6.5], ["Rh", -1.552, 2.688, 6.5], ["Rh", -0.189, 2.088, 34.357], ["Rh", 4.466, 7.463, 34.357], ["Rh", 4.466, 4.776, 34.357], ["Rh", 4.466, 2.088, 34.357], ["Rh", -0.189, 7.463, 34.357], ["Rh", -0.189, 4.776, 34.357], ["Rh", 6.793, 3.432, 34.357], ["Rh", 6.793, 0.744, 34.357], ["Rh", 2.138, 6.12, 34.357], ["Rh", 2.138, 3.432, 34.357], ["Rh", 2.138, 0.744, 34.357], ["Rh", -2.516, 6.12, 34.357], ["Rh", -0.965, 3.432, 36.552], ["Rh", 8.345, 0.744, 36.552], ["Rh", 3.69, 6.12, 36.552], ["Rh", 3.69, 3.432, 36.552], ["Rh", 3.69, 0.744, 36.552], ["Rh", -0.965, 6.12, 36.552], ["Rh", 6.018, 4.776, 36.552], ["Rh", 6.018, 2.088, 36.552], ["Rh", 1.363, 7.463, 36.552], ["Rh", 1.363, 4.776, 36.552], ["Rh", 1.363, 2.088, 36.552], ["Rh", -3.292, 7.463, 36.552], ["Rh", 8.545, 1.267, 15.17], ["Rh", -0.754, 4.099, 15.244], ["Rh", -0.725, 6.674, 15.525], ["Rh", 3.893, 1.358, 15.429], ["Rh", 3.897, 4.032, 15.287], ["Rh", 3.836, 6.702, 15.285], ["Rh", -3.079, 8.047, 15.218], ["Rh", 1.503, 2.749, 15.312], ["Rh", 1.589, 5.417, 15.33], ["Rh", 6.281, 0.11, 16.252], ["Rh", 6.237, 2.663, 15.2], ["Rh", 6.176, 5.367, 15.224], ["Rh", -1.535, 2.684, 12.994], ["Rh", -1.57, 5.385, 13.059], ["Rh", -1.527, 8.052, 13.093], ["Rh", 3.09, 2.677, 13.097], ["Rh", 3.099, 5.359, 13.016], ["Rh", 3.061, 8.048, 13.049], ["Rh", 0.784, 1.356, 13.06], ["Rh", 0.77, 4.057, 13.043], ["Rh", 0.774, 6.743, 13.122], ["Rh", 5.423, 1.317, 13.1], ["Rh", 5.432, 4.016, 13.029], ["Rh", 5.408, 6.727, 13.044], ["Rh", -2.33, 4.031, 10.85], ["Rh", -2.322, 6.724, 10.861], ["Rh", 2.338, 1.339, 10.868], ["Rh", 2.327, 4.028, 10.861], ["Rh", 2.321, 6.718, 10.857], ["Rh", 6.974, 1.339, 10.854], ["Rh", 0.006, 2.691, 10.844], ["Rh", 0.001, 5.389, 10.865], ["Rh", 4.657, -0.002, 10.873], ["Rh", 4.649, 2.677, 10.865], ["Rh", 4.654, 5.379, 10.846], ["Rh", -0.001, 0.005, 10.862], ["Rh", -2.554, 6.098, 27.713], ["Rh", 6.688, 3.481, 27.803], ["Rh", 6.795, 0.841, 27.717], ["Rh", 2.175, 6.172, 27.605], ["Rh", 2.142, 3.466, 27.776], ["Rh", 2.152, 0.732, 27.833], ["Rh", 4.519, 7.439, 27.805], ["Rh", 4.491, 4.757, 27.937], ["Rh", 4.406, 2.054, 27.618], ["Rh", -0.194, 7.46, 27.858], ["Rh", -0.171, 4.81, 27.58], ["Rh", -0.114, 2.108, 27.667], ["Rh", -3.286, 7.453, 30.018], ["Rh", 6.034, 4.776, 30.073], ["Rh", 6.008, 2.085, 29.994], ["Rh", 1.401, 7.467, 29.977], ["Rh", 1.356, 4.798, 29.951], ["Rh", 1.35, 2.108, 30.001], ["Rh", 8.355, 0.752, 29.963], ["Rh", 3.683, 6.116, 30.013], ["Rh", 3.675, 3.39, 29.999], ["Rh", 3.693, 0.735, 30.012], ["Rh", -0.955, 6.101, 29.987], ["Rh", -0.966, 3.428, 29.936], ["Rh", 0.59, 0.75, 32.185], ["Rh", 5.242, 6.12, 32.211], ["Rh", 5.239, 3.423, 32.208], ["Rh", 5.242, 0.741, 32.187], ["Rh", 0.59, 6.119, 32.18], ["Rh", 0.586, 3.438, 32.179], ["Rh", 7.573, 2.091, 32.173], ["Rh", 2.919, 7.466, 32.184], ["Rh", 2.91, 4.774, 32.187], ["Rh", 2.91, 2.087, 32.2], ["Rh", -1.738, 7.461, 32.199], ["Rh", -1.73, 4.772, 32.193], ["N", 2.197, 8.012, 20.824], ["Ti", 1.946, 2.841, 21.565], ["Ti", 3.518, 3.058, 19.384], ["N", -3.947, 7.474, 21.218], ["N", 8.648, 0.43, 23.645], ["N", -0.134, 2.06, 21.433], ["N", 0.444, 6.633, 18.974], ["N", 2.709, 6.529, 25.536], ["Ti", 6.755, 3.267, 19.685], ["Ti", 8.484, 0.467, 25.682], ["Ti", 3.434, 4.49, 23.074], ["Ti", 4.321, 7.826, 17.404], ["Ti", -1.062, 7.681, 17.725], ["N", 5.582, 0.625, 23.422], ["N", 6.84, 1.502, 25.687], ["N", 3.612, 1.591, 17.548], ["Ti", 0.341, 3.091, 19.53], ["Ti", 2.429, 7.79, 22.678], ["N", 6.5, 4.691, 20.936], ["N", 0.623, 4.513, 20.953], ["Ti", 5.11, 1.689, 21.753], ["N", -1.087, 4.214, 18.499], ["Ti", -0.877, 7.824, 23.294], ["Ti", 0.517, 5.142, 17.507], ["Ti", 1.105, 7.786, 25.517], ["N", -0.247, 1.445, 18.425], ["Ti", 6.446, 4.506, 22.821], ["N", -1.244, 3.831, 23.687], ["N", 2.173, 5.956, 22.547], ["Ti", 2.385, 2.029, 25.572], ["Ti", -1.41, 3.395, 25.761], ["N", -1.25, 2.443, 20.794], ["N", 3.493, 3.766, 25.085], ["Ti", 5.281, 5.833, 19.906], ["N", 2.006, 4.184, 18.461], ["Ti", 5.215, 2.611, 17.352], ["N", 5.168, 3.157, 22.975], ["Ti", -3.849, 7.417, 23.18], ["Ti", 2.433, 0.003, 20.658], ["Ti", 0.265, 5.205, 22.828], ["N", 0.236, 2.233, 25.57], ["N", -0.043, 6.334, 24.601], ["N", -2.298, 6.704, 19.191], ["N", 5.124, 5.662, 23.782], ["Ti", -2.587, 5.438, 17.522], ["N", 2.123, 0.079, 24.353], ["N", -3.039, 7.769, 17.194], ["N", 5.147, 4.362, 18.429], ["N", 2.026, 1.808, 19.727], ["Ti", 1.692, 1.705, 17.509], ["N", 3.291, 1.257, 21.971], ["Ti", 8.67, 0.521, 20.196], ["Ti", 1.499, 4.881, 25.425], ["Ti", 3.476, 5.146, 17.478], ["Ti", -1.588, 7.141, 25.827], ["Ti", 0.003, 2.395, 23.6], ["Ti", 6.22, 0.156, 18.857], ["N", 1.575, 3.548, 23.448], ["N", -1.073, 6.574, 21.893], ["N", 3.56, 6.735, 18.945], ["Ti", 4.356, 5.425, 25.657], ["Ti", -0.896, 5.615, 20.144], ["N", 4.1, 1.015, 25.724], ["N", 3.422, 4.211, 21.0], ["Ti", 5.186, 2.378, 24.851], ["N", 5.283, 1.872, 19.676], ["Ti", -1.25, 2.595, 17.147], ["Ti", 2.133, 5.752, 20.429]]}, "run_times": ["r²SCAN relaxation of a bulk crystal, in our DFT code (1 atoms): 6 s on 8 vCPUs (AMD EPYC).", "r²SCAN relaxation of the bulk crystals on their common plane lattice, in our DFT code (1 atoms): 7 s on 8 vCPUs (AMD EPYC).", "melting and quenching of the film with the learned potentials PET-MAD-XS and PET-MAD (188 atoms): 1,408 s on 16 vCPUs (AMD EPYC).", "r²SCAN relaxation of the stack, in our DFT code, 3 runs (188 atoms): 45 to 81 s each on one H200.", "r²SCAN single point, in our DFT code, 28 runs (48 to 188 atoms): 55 to 403 s each on one H200.", "search for the weakest rigid cut with the learned potentials PET-MAD-XS and PET-MAD, 3 runs (188 atoms): 110 to 130 s each on 16 vCPUs (AMD EPYC, Intel Xeon).", "r²SCAN relaxation of one of the parted halves, in our DFT code, 6 runs (48 to 140 atoms): 11 to 35 s each on one H200.", "PBEsol relaxation of a bulk crystal, in our DFT code (1 atoms): 5 s on 8 vCPUs (AMD EPYC).", "PBEsol single point, in our DFT code, 9 runs (48 to 188 atoms): 13 to 126 s each on one H200.", "RPBE relaxation of a bulk crystal, in our DFT code (1 atoms): 5 s on 8 vCPUs (AMD EPYC).", "RPBE single point, in our DFT code, 9 runs (48 to 188 atoms): 14 to 81 s each on one H200.", "r²SCAN transmission in our DFT code, 3 runs (308 atoms): 171 to 457 s each on one H200.", "PBEsol transmission in our DFT code (308 atoms): 165 s on one H200.", "LAK transmission in our DFT code (308 atoms): 184 s on one H200.", "r²SCAN relaxation of one of the parted halves, in our DFT code (128 atoms): 55 s on one H100."]}